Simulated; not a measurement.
{"formula": "Ti3SnO8", "space_group": "P2", "property": "dielectric response", "method": {"name": "r²SCAN perturbation theory, at 0 K", "program": "dft", "known_error": "In our tests against measurements, in r²SCAN, electronic permittivities over 5, in transition metals' compounds, were typically 16% too high (12 crystals), and static ones over 40 were from 6 to 130% too high, the largest worst (8, mostly measured at room temperature)."}, "notes": ["The indices and the reflectance, at normal incidence, hold well below the gap and above the vibrations, and the polarisability is by Clausius and Mossotti's relation. A single permittivity is a mean over directions, and the single index and the reflectance follow from the mean electronic permittivity. The principal indices are listed lowest first, and the birefringence is their spread.", "Tensors have x along a and y in the plane of a and b, and a Born tensor is that of the atom at its site's listed position, with a row for each direction of the field. An element's sites are numbered in the structure's order.", "The listed frequencies are harmonic, at Γ and transverse, with each degenerate set given once. Stability away from Γ wasn't calculated.", "The static permittivity is for a cell that keeps its shape, so it leaves out any part from a piezoelectric strain.", "The values leave out spin–orbit coupling.", "The remaining notes are on the crystal's structure and ground state.", "The gap in r²SCAN is typically 20 to 30% too narrow, by our tests."], "caution": "Some of these results are doubtful; see the notes after them.", "structure": {"cell": {"a": 4.599, "b": 5.589, "c": 4.97, "beta": 90.49}, "sites": [["Ti", "1a", 0, 0, 0], ["Ti", "1b", 0, 0.658, 0.5], ["Ti", "1c", 0.5, 0.5131, 0], ["Sn", "1d", 0.5, 0.1578, 0.5], ["O", "2e", 0.2188, 0.9296, 0.6772], ["O", "2e", 0.2324, 0.7054, 0.175], ["O", "2e", 0.2651, 0.2091, 0.155], ["O", "2e", 0.2694, 0.4453, 0.6739]], "relaxed_in": "r²SCAN", "starting_structure": "a calculated one from the Alexandria database"}, "values": {"static_permittivity": 44.2, "electronic_permittivity": 5.88, "ionic_permittivity": 38.3, "refractive_index": 2.42, "principal_refractive_indices": [2.315, 2.47, 2.485], "birefringence": 0.17, "reflectance_below_the_gap": 0.173, "electronic_polarisability_Å3_per_formula_unit": 18.9, "static_permittivity_tensor": [[62.7, 0, -0.3], [0, 22.4, 0], [-0.3, 0, 47.5]], "electronic_permittivity_tensor": [[6.17, 0, -0.02], [0, 5.36, 0], [-0.02, 0, 6.11]], "born_charges_e": [{"site": "Ti1", "mean": 5.48, "tensor": [[5.6, 0, 0.81], [0, 5.22, 0], [-0.19, 0, 5.63]]}, {"site": "Ti2", "mean": 6.14, "tensor": [[6.14, 0, -0.28], [0, 5.26, 0], [0.49, 0, 7.02]]}, {"site": "Ti3", "mean": 5.97, "tensor": [[6.96, 0, -0.4], [0, 4.89, 0], [-0.23, 0, 6.04]]}, {"site": "Sn", "mean": 4.88, "tensor": [[4.95, 0, -0.13], [0, 4.83, 0], [-0.1, 0, 4.85]]}, {"site": "O1", "mean": -2.68, "tensor": [[-2.43, -0.68, 0.72], [-0.62, -2.48, -0.49], [0.68, -0.66, -3.12]]}, {"site": "O2", "mean": -3.02, "tensor": [[-3.45, 1.42, 1.65], [1.15, -2.35, -0.24], [1.46, -0.19, -3.26]]}, {"site": "O3", "mean": -2.68, "tensor": [[-2.97, -1.51, -0.93], [-1.38, -2.78, -0.42], [-0.76, -0.2, -2.28]]}, {"site": "O4", "mean": -2.86, "tensor": [[-2.98, 1.01, -1.44], [0.98, -2.5, 0.17], [-1.36, 0.16, -3.1]]}], "infrared_active_frequencies_cm-1": [135, 166, 168, 194, 221, 233, 254, 281, 284, 293, 309, 317, 329, 338, 355, 372, 396, 417, 424, 435, 458, 467, 478, 495, 495, 518, 521, 602, 639, 645, 659, 703, 804], "permittivity_that_each_adds": [7.05, 4.77, 0.19, 5.84, 2.03, 1.74, 4.17, 1.08, 0.62, 0.69, 0.5, 0.34, 2.17, 0.03, 0.02, 2.38, 1.42, 0.04, 0.07, 0.02, 0.35, 1.16, 0.15, 0.62, 0.01, 0.02, 0.61, 0.0, 0.01, 0.02, 0.13, 0.08, 0.0], "other_optical_frequencies_cm-1": [], "highest_polar_longitudinal_frequency_cm-1": 827}, "ground_state": {"method": "r²SCAN", "program": "dft", "energy_above_hull_meV_per_atom": 23, "magnetic_order": "none"}, "notes_on_the_results": {"notes": ["The k-mesh may be coarse for the vibrations. It wasn't refined further, since a small error in their forces would change the static permittivity by under 4%.", "Of the 38.3 that the ions add to the mean permittivity, 7.05 comes from the vibration at 135 cm⁻¹ (kinetic energy 78% Ti and 16% Sn), 5.84 from that at 194 cm⁻¹ (59% O, 30% Sn and 11% Ti) and 4.77 from that at 166 cm⁻¹ (61% Ti, 26% Sn and 13% O). The polar vibrations' mean frequency, weighted by what each adds and taken over inverse squares, is 200 cm⁻¹.", "The lowest optical vibration's kinetic energy is 78% Ti and 16% Sn, and the highest one's 95% O."]}, "run_times": {"this_property": ["r²SCAN DFPT Γ-point phonons, permittivity and Born charges with their ground state (12 atoms, 72 k-points, further k-points of its own for the field's response): 27 s on 16 vCPUs (AMD EPYC)."]}}